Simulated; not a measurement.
{"formula": "Mg2Ru2Si", "space_group": "P4/mbm", "property": "Mössbauer parameters", "of": {"nucleus": "99Ru"}, "method": {"name": "r²SCAN", "program": "dft", "known_error": "In our tests its isomer shifts missed 11 measured ones by 0.06 mm/s on average, of a range of 1.9."}, "notes": ["The parameters are for atoms at rest. Velocities are for the γ ray of 89.4 keV. The coupling is eQVzz, for the excited level's tabulated quadrupole moment Q of +231 mb (Stone, IAEA, INDC(NDS)-0833, 2021).", "The hyperfine field rests on the calculated magnetic order, leaves out its orbital and dipolar parts, which can be as large, and isn't given as a value. In our tests on two oxides, with parallel spins, it was 0.9 and 2.9 times the measured one.", "The isomer shift is against Ru metal, from the density at the nucleus by a straight line that is fitted to the measured shifts of 11 sites. Four of those are complex ions, which we calculated in salts of our own choice. We haven't compared this nucleus's calculated couplings with measured ones.", "The gradients are those of the magnetic state, whose order, uneven filling of the orbitals or slight distortion can give a site a gradient or an asymmetry that the structure's symmetry forbids."], "caution": "The crystal's structure or ground state is in some doubt; see the notes after the results.", "structure": {"cell": {"a": 6.111, "c": 4.29}, "sites": [["Mg", "4g", 0.1663, 0.6663, 0], ["Ru", "4h", 0.3557, 0.8557, 0.5], ["Si", "2b", 0, 0, 0.5]], "relaxed_in": "r²SCAN", "starting_structure": "a calculated one from the Open Quantum Materials Database"}, "values": {"sites": {"Ru": {"isomer_shift_mm_per_s": -0.25, "quadrupole_coupling_mm_per_s": -0.39, "Vzz_1e21_V_per_m2": -5.03, "asymmetry": 0.55, "Vzz_axis": "at right angles to c", "contact_hyperfine_field_T": null}}}, "ground_state": {"method": "r²SCAN", "program": "dft", "energy_above_hull_meV_per_atom": 20, "magnetic_order": "antiferromagnetic", "kind_of_order_is_decided_in_this_method": false}, "notes_on_the_results": {"notes": ["At Ru the calculation gives a contact hyperfine field of size 1.4 T.", "By Löwdin's projections, Ru's d orbitals hold 7.81 electrons, and dxy + dx²−y² − (dxz + dyz)/2 − dz² is +0.09, with z along the axis of Vzz. These counts move charge from anions to cations, so they compare only between sites with like neighbours, and to about 0.03 electron. A positive imbalance makes Vzz more positive, but uneven p orbitals, which aren't counted, often outweigh it.", "The remaining notes are on the crystal's structure and ground state.", "The magnetic order is undecided, since the lowest states are too close to rank with confidence. DFT often gives a metal weak moments that the real one lacks, so this one's may not be real."]}, "run_times": {"this_property": ["r²SCAN single point with electric field gradients, 2 runs (20 atoms, spin-polarised): 21 s (256 k-points) and 37 s (576 k-points) on 16 vCPUs (AMD EPYC).", "r²SCAN single point (20 atoms, 256 k-points, spin-polarised): 31 s on 16 vCPUs (AMD EPYC).", "Together these used 24 vCPU-minutes."]}}